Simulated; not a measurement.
{"step": "CCC(C)CCHC(C)O* → CCC(C)CCHCO* + C*", "face": "Ru(10-11)", "about": "Part of a network of reactions for the thermal atomic layer deposition of Ru on itself. The slab was cut from the crystal at rev-vdW-DF2's lattice (a = 2.711, c = 4.276 Å), and is 6.5 Å thick, with its lowest 50% of atoms held. In rev-vdW-DF2 its surface energy is 10% above that of the lowest face that was tried, (0001). In rev-vdW-DF2's tests of this slab with Cl, CO and an adatom, a finer k-mesh than the energies' moved an energy of adsorption by up to 0.02 eV (1.0%), a wider cell (where the site was the same) by 0.008 eV (0.4%), and more held layers by 0.09 eV (4.8%), where the percentages are of those energies' mean size.", "method": "Plane-wave PAW DFT in our DFT code. rev-vdW-DF2 made the structures and vibrations, from starts that learned potentials proposed, and r²SCAN+rVV10, optB88-vdW and RPBE are single points on those structures. optB88-vdW is close kin to rev-vdW-DF2, so their agreement shows little, and RPBE has no dispersion, so it binds large fragments too weakly. A star marks what is adsorbed. Each fragment is alone in its cell on a clean face, where a film that grows is crowded and rough. Energies are electronic, with no zero-point energy unless they say so. The slab is Ru56, with its lowest 28 atoms held, in a cell of 0.93 nm² by 22.5 Å, with a dipole correction. Its k-mesh is 2×2 shifted for structures and 3×3 for energies, which are extrapolated from a Gaussian smearing of 0.2 eV. Each energy had a search for lower electronic states. rev-vdW-DF2's also tested for a magnet, and the other methods have spin only where it found one. Wavenumbers are with the slab held still, so by the reduced mass the stretch of a bond to one of its atoms is too low, by up to about half where that atom is much the lighter. Reactants and products are each at their lowest found, and apart, from runs that aren't among those timed here. Atoms count as bonded within 1.22 times the sum of their covalent radii plus 0.1 Å, and hollows of different stacking aren't told apart.", "search": "The learned potential PET-MAD began 18 scans and 40 guesses with the bonds half made, and refined the lowest, which it also tried at 24 other places. Another learned potential climbed from 32 copies of the lowest tops. DFT tried 3 of the lowest paths, and a lower one may exist. Moves between sites and conformers are taken to be faster than the step. One calculator jumped between all these structures, which is the likely cause of any warning on its trajectory's energy.", "known_errors": ["Against 15 barriers of small molecules on Ru, Rh, Ir and NiAl, derived from measurements (three are those of functionals that match molecular beams, one of them RPBE), the mean absolute error was 0.41 eV (46% of the mean size) in rev-vdW-DF2, 0.50 (55%) in r²SCAN+rVV10, 0.35 (39%) in optB88-vdW and 0.16 (18%) in RPBE. On average rev-vdW-DF2 put the 7 from the gas 0.56 eV (77%) too low, the 5 splittings on the surface 0.29 eV (31%) too low and the 3 recombinations 0.28 eV (22%) too high. In rev-vdW-DF2, 29 differences between them of over 0.2 eV (0.87 on average) were 58% off, and 86% had the right sign. So rev-vdW-DF2 missed our pass mark (0.2 eV and 25%, with differences under 50% off and 85% right in sign). RPBE met it. Trends between faces are barely tested. No measured case had a halogen, a precursor or a large ligand, or was on Mo or a silicide.", "A random 162 steps were searched again on PET-MAD alone, about three times as hard and from another seed. In rev-vdW-DF2 its top was over 0.1 eV lower (about 14% of a typical barrier) in 24, and that much higher in 11. Only 10 of the lower ones were converged saddles that lead to the products, and those were at most 0.5 eV lower.", "As a test of the program alone, VASP made r²SCAN+rVV10 single points on the same structures for 1099 steps of smaller fragments without spin. Its barriers differed from our DFT code's by a mean 0.004 eV (0.6% of their mean size), and by at most 0.03."], "outcome": "The top is a saddle that was converged on DFT's forces, with a negative curvature along its mode. DFT relaxations from its two sides gave the structures before and after it. Those could stop at 0.05 eV/Å, so either may be a shelf and no true minimum.", "top_above_the_reactants_eV": {"rev-vdW-DF2": 0.87, "r²SCAN+rVV10": 0.87, "optB88-vdW": 0.89, "RPBE": 0.93, "range": "0.06 eV, 7% of their mean size (0.02 eV without RPBE)"}, "reaction_energy_eV": {"rev-vdW-DF2": -0.65, "r²SCAN+rVV10": -0.86, "optB88-vdW": -0.54, "RPBE": -0.24, "range": "0.62 eV, 108% of their mean size (0.32 eV without RPBE)", "signs": "agree"}, "rates": {"about": "By transition-state theory, at kT/h over the highest in free energy of the top and the two sides, with no tunnelling, diffusion or count of equivalent paths. Where two fragments meet, a constant is per site, and is to be multiplied by both coverages. The adsorbate's atoms vibrate harmonically on a rigid slab, with imaginary modes and those under 50 cm⁻¹ raised to that, which understates the entropy of what is loosely bound.", "°C": [200, 300, 400], "forward": {"rev-vdW-DF2_zero_point_change_to_the_top_eV": -0.06, "rev-vdW-DF2_prefactor_over_the_top_at_300_°C_per_s": "1.1e+13", "log10_rate_constant_per_s": {"rev-vdW-DF2": [4.3, 5.9, 7.0], "r²SCAN+rVV10": [4.3, 5.9, 7.0], "optB88-vdW": [4.1, 5.7, 6.9], "RPBE": [3.7, 5.4, 6.6], "range": [0.6, 0.5, 0.4], "range_without_RPBE": [0.2, 0.2, 0.1]}}, "backward": {"rev-vdW-DF2_zero_point_change_to_the_top_eV": -0.04, "rev-vdW-DF2_prefactor_over_the_top_at_300_°C_per_s": "9.1e+13", "log10_rate_constant_per_s": {"rev-vdW-DF2": [-1.9, 1.0, 3.0], "r²SCAN+rVV10": [-4.1, -0.9, 1.4], "optB88-vdW": [-1.0, 1.7, 3.6], "RPBE": [1.8, 4.0, 5.6], "range": [5.9, 4.9, 4.2], "range_without_RPBE": [3.1, 2.6, 2.2]}}}, "in_rev-vdW-DF2": {"apart": {"CCC(C)CCHC(C)O*": "C to 3 Ru (×2); C to 2 Ru (×2); C to 1 Ru (×2); C to 4 Ru", "C*": "C to 5 Ru", "CCC(C)CCHCO*": "C to 3 Ru (×2); C to 2 Ru (×3); C to 1 Ru (×2); O to 2 Ru"}, "along_the_path": {"before": {"eV_against_the_top_on_the_structures_mesh": -0.87, "parting_C8–C9_Å": 1.5, "bonded": "C to 4 Ru (×2); C to 2 Ru (×2); C to 1 Ru (×2); C to 3 Ru"}, "top": {"eV_against_the_top_on_the_structures_mesh": 0.0, "parting_C8–C9_Å": 2.05, "bonded": "C to 4 Ru (×2); C to 2 Ru (×2); C to 1 Ru (×3); C to 3 Ru"}, "after": {"eV_against_the_top_on_the_structures_mesh": -0.32, "parting_C8–C9_Å": 2.59, "bonded": "C to 4 Ru; C to 2 Ru (×2); C to 1 Ru (×3); C to 3 Ru; C to 5 Ru"}}, "at_the_top": {"bonds_to_the_slab_Å": {"C1–Ru(s)": [2.01, 2.04, 2.45, 2.52], "C2–Ru(s)": [2.05, 2.26], "C3–Ru(s)": [2.12], "C4–Ru(s)": [1.95, 2.06, 2.45], "C5–Ru(s)": [2.1, 2.27], "C6–Ru(s)": [2.34], "C8–Ru(s)": [2.29], "C9–Ru(s)": [2.02, 2.04, 2.06, 2.08]}, "own_bonds_Å": {"C1–C2": 1.37, "C2–C3": 1.46, "C3–C4": 1.46, "C3–C5": 1.48, "C5–C6": 1.43, "C6–C8": 1.42, "C8–O10": 1.19}, "bader_charge_e": -2.15, "bader_charges_e": {"C1": -0.39, "C2": -0.29, "C3": -0.03, "C4": -0.44, "C5": -0.21, "C6": -0.06, "C8": 0.93, "C9": -0.7, "O10": -1.05}, "work_function_eV": {"clean": 5.2, "with_it": 5.22}, "d_band_centre_of_the_bonded_atoms_when_clean_eV": -1.38, "largest_move_of_a_slab_atom_Å": 0.2, "wavenumbers_cm-1": "392i 99 133 162 210 226 299 343 361 400 428 438 460 470 478 526 531 565 628 683 790 882 996 1058 1132 1201 1328 1382 1818 3033", "structure_Å": "C1 0.00 0.00 1.06; C2 -0.04 1.28 1.54; C3 0.87 2.41 1.71; C4 0.24 3.56 1.07; C5 2.33 2.21 1.64; C6 2.89 1.06 2.30; H7 2.30 0.45 2.98; C8 4.29 0.79 2.28; C9 4.91 1.79 0.60; O10 5.15 0.35 2.96; Ru(s) 1.20 1.76 -0.28; Ru(s) 1.24 -0.99 -0.22; Ru(s) -1.43 1.75 0.11; Ru(s) -1.40 -1.05 0.06; Ru(s) 1.23 4.56 -0.27; Ru(s) -1.34 4.48 0.13; Ru(s) 3.46 3.15 0.15; Ru(s) 3.53 0.33 0.17; Ru(s) 6.18 3.13 -0.23; Ru(s) 6.19 0.40 -0.27"}}, "run_times": ["a search for a fragment's poses with the learned potential PET-MAD (66 atoms): 484 s on 16 vCPUs (AMD EPYC).", "a search for a step's saddles with the learned potential PET-MAD (66 atoms): 430 s on 16 vCPUs (Intel Xeon).", "rev-vdW-DF2 search for a saddle and its ends in our DFT code, with the learned potential PET-MAD choosing the steps (66 atoms): 2,128 s on 16 vCPUs (Intel Xeon).", "rev-vdW-DF2 relaxation of a slab in our DFT code (56 atoms): 27 s on 16 vCPUs (AMD EPYC).", "rev-vdW-DF2 single point on a slab in our DFT code, with a search for lower electronic states, 3 runs (56 to 66 atoms): 19 to 256 s each on 16 vCPUs (AMD EPYC).", "r²SCAN+rVV10 single point on a slab in our DFT code, with a search for lower electronic states, 2 runs (56 to 66 atoms): 134 to 167 s each on 16 vCPUs (AMD EPYC).", "optB88-vdW single point on a slab in our DFT code, with a search for lower electronic states, 2 runs (56 to 66 atoms): 45 to 48 s each on 16 vCPUs (AMD EPYC).", "RPBE single point on a slab in our DFT code, with a search for lower electronic states, 2 runs (56 to 66 atoms): 43 to 65 s each on 16 vCPUs (Intel Xeon).", "searches for saddles and their ends with a learned potential, and not DFT (66 atoms): 14 s on one shared H100.", "rev-vdW-DF2 force constants of an adsorbate by finite differences in our DFT code, 2 runs (66 atoms): 253 to 362 s each on 16 vCPUs (AMD EPYC)."]}